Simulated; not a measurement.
{"material": "amorphous Hf₁O₁.₂₂N₀.₅₂ on SiGe", "family": "amorphous insulators on silicon, germanium and other cubic channels", "design": {"channel": "SiGe", "host": "Hf", "guest": null, "share": 0.2, "nitrogen": 0.3}, "what": "one periodic stack of amorphous Hf₁O₁.₂₂N₀.₅₂ and SiGe(001), with two interfaces", "formula": "Hf45Ge44N28O64Si44", "method": "A stack is periodic, with two abrupt interfaces on SiGe(001), and has no native oxide, interlayer, hydrogen or fixed charge. The insulator has just enough extra anions to take the electrons of the faces' cut bonds. The channel is an unstrained, ordered cell of eight atoms, and not a random alloy. The insulator was melted and quenched between the faces by the learned potential PET-MAD, with every mass set to 25 u, under restraints that keep the channel whole, its back bonds free of anions, the anions apart and the film unpolarised. Then r²SCAN relaxed it for up to about eight steps at one k-point, with the channel's inner planes held, and lined up the two sides by the potentials at their atoms. The insulator's edges are medians over 6 cells of the glass alone, which PET-MAD quenched and r²SCAN relaxed. They are from PBE0 with 1/ε∞ of exact exchange, in one snapshot of PET-MAD's zero-point and 300 K vibrations. The channel's edges are HSE06's at r²SCAN's lattice, with the valence edge raised as spin–orbit coupling raises r²SCAN's. The code is our DFT code, but for the channel's lattice and spin–orbit shift and the glass's ε∞, which are VASP's.", "check_against_measurements": {"summary": "This method failed its check, against internal photoemission from one group on 12 channels and photoemission from seven groups on silicon. Between channels, a change in the insulator's conduction edge over the channel's valence edge was 0.68 eV off (root mean square), where 0.5 was allowed and predicting no change gives 0.70. A change of insulator was 0.69 eV off for electrons, against 0.64, and 0.87 for holes, against 0.92. Without silica, both were about twice as far off as predicting no change. Against internal photoemission, the conduction edges of insulators other than silica lay 0.5 eV too low on silicon, on average, and 0.5 eV too high on germanium. Barriers for holes were 0.7 eV too high on average, and Al₂O₃'s and HfO₂'s on silicon 0.9 to 2.3 eV too high. Nine of the alloy channels weren't compared, SiGe among them. The channel's gap, which the barrier for electrons subtracts, is unchecked, as are the density, the permittivity and the bonds.", "properties": {}}, "caveats": ["The potential feels no long-range field, and it sets where the ions near the interface end up, and so the interface's dipole. Melting eight pairs again in r²SCAN moved their mean barriers by up to 0.7 eV, and the standard errors leave that out.", "A stack has a gap if r²SCAN gives it over 0.3 eV at its one k-point. The others are averaged in, and the mean is unsound if they are the majority.", "By our own rule, a cell is partly crystallised if its cations' strongest Bragg peak is over half a perfect crystal's. Glassy ones have 0.15 to 0.4 of it, and some lie between.", "The hybrid's gaps of these glasses can miss those of real films by about 2 eV either way. Silica's is 9.9 eV against a measured 8.9 (Afanas'ev and Stesmans, 2000)."], "this_stack": {"electron_barrier_ev": 1.447, "hole_barrier_ev": 1.984, "r2scan_gap_at_one_k_point_ev": 0.146}, "mean_of_all_stacks": {"electron_barrier_ev": 1.677, "hole_barrier_ev": 1.75, "percent_with_a_gap": 50.0}, "partly_crystallised": false, "strongest_bragg_peak_of_the_cations": 0.278, "mean_atom_of_the_channel_faces": {"bonds_to_insulator_anions": 1.938, "bonds_to_insulator_cations": 0.125, "bonds_along_the_face": 0.125, "share_with_under_four_bonds": 0.0}, "largest_force_left_ev_angstrom": 0.075, "quench_ps": 13.8, "structure_from_learned_potential": {"lattice_angstrom": [[11.106, 0.0, 0.0], [0.0, 11.106, 0.0], [0.0, 0.0, 30.467]], "sites_fractional": [["Si", 0.9768, 0.9711, 0.458], ["Ge", 0.2716, 0.2649, 0.4475], ["Si", 0.9755, 0.4656, 0.4605], ["Ge", 0.2892, 0.7946, 0.4579], ["Si", 0.4871, 0.9372, 0.4597], ["Ge", 0.7322, 0.2893, 0.4623], ["Si", 0.4768, 0.4799, 0.4421], ["Ge", 0.7685, 0.7576, 0.4536], ["Si", 0.1086, 0.3655, 0.4093], ["Ge", 0.3894, 0.1045, 0.4128], ["Si", 0.1228, 0.8736, 0.4114], ["Ge", 0.3609, 0.6302, 0.4087], ["Si", 0.6204, 0.3753, 0.4019], ["Ge", 0.8666, 0.1288, 0.4191], ["Si", 0.6178, 0.8558, 0.4078], ["Ge", 0.8926, 0.6185, 0.4117], ["Si", 0.9921, 0.2401, 0.3655], ["Ge", 0.2461, 0.0001, 0.3656], ["Si", 0.007, 0.7483, 0.3649], ["Ge", 0.2348, 0.497, 0.3651], ["Si", 0.5001, 0.2393, 0.3637], ["Ge", 0.7428, 0.0009, 0.3682], ["Si", 0.4953, 0.7407, 0.3625], ["Ge", 0.7535, 0.5057, 0.3639], ["Si", 0.1223, 0.125, 0.319], ["Ge", 0.3778, 0.375, 0.319], ["Si", 0.1223, 0.625, 0.319], ["Ge", 0.3778, 0.875, 0.319], ["Si", 0.6223, 0.125, 0.319], ["Ge", 0.8778, 0.375, 0.319], ["Si", 0.6223, 0.625, 0.319], ["Ge", 0.8778, 0.875, 0.319], ["Si", 0.0027, 0.0, 0.2734], ["Ge", 0.2472, 0.25, 0.2734], ["Si", 0.0027, 0.5, 0.2734], ["Ge", 0.2472, 0.75, 0.2734], ["Si", 0.5027, 0.0, 0.2734], ["Ge", 0.7472, 0.25, 0.2734], ["Si", 0.5027, 0.5, 0.2734], ["Ge", 0.7472, 0.75, 0.2734], ["Si", 0.1223, 0.375, 0.2278], ["Ge", 0.3778, 0.125, 0.2278], ["Si", 0.1223, 0.875, 0.2278], ["Ge", 0.3778, 0.625, 0.2278], ["Si", 0.6223, 0.375, 0.2278], ["Ge", 0.8778, 0.125, 0.2278], ["Si", 0.6223, 0.875, 0.2278], ["Ge", 0.8778, 0.625, 0.2278], ["Si", 0.0027, 0.25, 0.1823], ["Ge", 0.2472, 0.0, 0.1823], ["Si", 0.0027, 0.75, 0.1823], ["Ge", 0.2472, 0.5, 0.1823], ["Si", 0.5027, 0.25, 0.1823], ["Ge", 0.7472, 0.0, 0.1823], ["Si", 0.5027, 0.75, 0.1823], ["Ge", 0.7472, 0.5, 0.1823], ["Si", 0.1223, 0.125, 0.1367], ["Ge", 0.3778, 0.375, 0.1367], ["Si", 0.1223, 0.625, 0.1367], ["Ge", 0.3778, 0.875, 0.1367], ["Si", 0.6223, 0.125, 0.1367], ["Ge", 0.8778, 0.375, 0.1367], ["Si", 0.6223, 0.625, 0.1367], ["Ge", 0.8778, 0.875, 0.1367], ["Si", 0.0026, 0.0054, 0.0897], ["Ge", 0.2533, 0.2487, 0.0862], ["Si", 0.0071, 0.5001, 0.0902], ["Ge", 0.2485, 0.7467, 0.0861], ["Si", 0.4993, 0.0046, 0.0889], ["Ge", 0.7556, 0.244, 0.0892], ["Si", 0.5046, 0.4941, 0.09], ["Ge", 0.7445, 0.7529, 0.0918], ["Si", 0.118, 0.3727, 0.0407], ["Ge", 0.3961, 0.1344, 0.0353], ["Si", 0.1237, 0.8893, 0.0417], ["Ge", 0.388, 0.6146, 0.0395], ["Si", 0.6246, 0.3638, 0.0443], ["Ge", 0.8819, 0.1217, 0.0388], ["Si", 0.6096, 0.868, 0.0463], ["Ge", 0.8914, 0.6393, 0.0485], ["Si", 0.0269, 0.2325, 0.9909], ["Ge", 0.2387, 0.0254, 0.9906], ["Si", 0.9626, 0.8103, 0.0007], ["Ge", 0.2588, 0.4754, 0.9891], ["Si", 0.5658, 0.2283, 0.9848], ["Ge", 0.7372, 0.9884, 0.9983], ["Si", 0.5351, 0.7107, 0.9914], ["Ge", 0.7454, 0.5129, 0.0077], ["O", 0.2491, 0.1944, 0.777], ["N", 0.5466, 0.3102, 0.9369], ["O", 0.5451, 0.4344, 0.6811], ["O", 0.9512, 0.6203, 0.8015], ["O", 0.4608, 0.7575, 0.5687], ["N", 0.2493, 0.2253, 0.504], ["O", 0.3073, 0.5134, 0.7081], ["Hf", 0.3992, 0.3146, 0.5308], ["N", 0.4598, 0.813, 0.8598], ["Hf", 0.4228, 0.363, 0.72], ["O", 0.6392, 0.6641, 0.8098], ["Hf", 0.3399, 0.9569, 0.8607], ["Hf", 0.7955, 0.8795, 0.5404], ["O", 0.6676, 0.9955, 0.8738], ["O", 0.8218, 0.3477, 0.6819], ["N", 0.5781, 0.99, 0.7096], ["Hf", 0.0888, 0.2375, 0.8127], ["N", 0.3953, 0.3674, 0.4623], ["O", 0.6815, 0.6735, 0.991], ["Hf", 0.4209, 0.9147, 0.6833], ["N", 0.8546, 0.8891, 0.4737], ["Hf", 0.3152, 0.6297, 0.5775], ["Hf", 0.4525, 0.9443, 0.5598], ["O", 0.7254, 0.4635, 0.8582], ["O", 0.4192, 0.4086, 0.7897], ["O", 0.2078, 0.8997, 0.8124], ["Hf", 0.1946, 0.1281, 0.7158], ["N", 0.411, 0.14, 0.8791], ["Hf", 0.4047, 0.2203, 0.8148], ["Hf", 0.6814, 0.9452, 0.6574], ["N", 0.0051, 0.7348, 0.6653], ["O", 0.7466, 0.5959, 0.6399], ["O", 0.9424, 0.5754, 0.9021], ["N", 0.0615, 0.2726, 0.5813], ["O", 0.2941, 0.9781, 0.7308], ["O", 0.7906, 0.0496, 0.5695], ["Hf", 0.9026, 0.0396, 0.7284], ["Hf", 0.2457, 0.1777, 0.9114], ["Hf", 0.7999, 0.2379, 0.8207], ["Hf", 0.1799, 0.3425, 0.6357], ["Hf", 0.0929, 0.6931, 0.9019], ["O", 0.3008, 0.6477, 0.7936], ["O", 0.2438, 0.7953, 0.8953], ["N", 0.8426, 0.4088, 0.4853], ["O", 0.4791, 0.1431, 0.557], ["Hf", 0.5953, 0.6804, 0.611], ["N", 0.8147, 0.3014, 0.5862], ["Hf", 0.9648, 0.343, 0.7198], ["Hf", 0.9405, 0.1504, 0.6147], ["O", 0.2754, 0.3541, 0.9418], ["Hf", 0.1228, 0.5651, 0.7925], ["N", 0.7585, 0.4935, 0.9474], ["N", 0.5711, 0.7675, 0.6719], ["O", 0.3617, 0.4868, 0.5452], ["N", 0.588, 0.2579, 0.6223], ["O", 0.788, 0.6476, 0.7426], ["Hf", 0.1114, 0.867, 0.5462], ["Hf", 0.6973, 0.4025, 0.6407], ["Hf", 0.6699, 0.196, 0.5665], ["O", 0.8232, 0.3826, 0.775], ["N", 0.0214, 0.1793, 0.7486], ["O", 0.5407, 0.5909, 0.7435], ["O", 0.6292, 0.5176, 0.5775], ["Hf", 0.4342, 0.6374, 0.692], ["N", 0.5639, 0.9459, 0.5067], ["Hf", 0.9529, 0.3961, 0.5539], ["N", 0.842, 0.8697, 0.9725], ["Hf", 0.8783, 0.3968, 0.9048], ["N", 0.3008, 0.257, 0.5912], ["O", 0.736, 0.6982, 0.5093], ["O", 0.7687, 0.1216, 0.7649], ["Hf", 0.1544, 0.6196, 0.6785], ["O", 0.7691, 0.2449, 0.8872], ["Hf", 0.4312, 0.1671, 0.627], ["O", 0.9594, 0.3374, 0.8468], ["O", 0.4903, 0.2131, 0.7507], ["Hf", 0.6845, 0.5034, 0.5176], ["Hf", 0.821, 0.6838, 0.9408], ["Hf", 0.2815, 0.4581, 0.8876], ["O", 0.0655, 0.9873, 0.6969], ["O", 0.5593, 0.5537, 0.4774], ["N", 0.6449, 0.1036, 0.9649], ["O", 0.2049, 0.5265, 0.6194], ["O", 0.2398, 0.5827, 0.9379], ["O", 0.9417, 0.1115, 0.8272], ["Hf", 0.1865, 0.1438, 0.5572], ["Hf", 0.4634, 0.5815, 0.8052], ["O", 0.0891, 0.4001, 0.7734], ["Hf", 0.2646, 0.8072, 0.7572], ["O", 0.507, 0.5924, 0.9521], ["O", 0.1924, 0.7768, 0.5967], ["O", 0.1555, 0.5607, 0.858], ["O", 0.727, 0.8134, 0.6016], ["Hf", 0.6062, 0.1511, 0.8972], ["N", 0.9443, 0.7992, 0.5607], ["N", 0.4408, 0.5357, 0.8723], ["O", 0.7226, 0.724, 0.8921], ["O", 0.9613, 0.9023, 0.7723], ["O", 0.9437, 0.5412, 0.5878], ["O", 0.2909, 0.0062, 0.9322], ["O", 0.2256, 0.7486, 0.5107], ["N", 0.1155, 0.6909, 0.7432], ["O", 0.4436, 0.7924, 0.7439], ["O", 0.4738, 0.8088, 0.9579], ["Hf", 0.6391, 0.7648, 0.7407], ["O", 0.2881, 0.0166, 0.6493], ["O", 0.0007, 0.8216, 0.8704], ["O", 0.2416, 0.3073, 0.8529], ["N", 0.3071, 0.2573, 0.6811], ["O", 0.054, 0.4837, 0.5041], ["O", 0.6598, 0.8926, 0.7882], ["O", 0.6094, 0.207, 0.8255], ["O", 0.4347, 0.598, 0.627], ["Hf", 0.0382, 0.9546, 0.832], ["O", 0.2793, 0.9798, 0.5479], ["Hf", 0.5945, 0.4701, 0.9132], ["Hf", 0.6373, 0.8344, 0.8515], ["Hf", 0.8918, 0.6907, 0.6145], ["Hf", 0.3986, 0.7096, 0.9109], ["O", 0.9706, 0.3134, 0.9506], ["N", 0.0674, 0.0132, 0.5968], ["Hf", 0.9376, 0.7488, 0.7331], ["Hf", 0.7894, 0.5457, 0.8027], ["O", 0.1564, 0.0891, 0.8593], ["O", 0.0694, 0.4543, 0.6845], ["O", 0.0595, 0.0036, 0.501], ["O", 0.4334, 0.032, 0.8058], ["O", 0.0519, 0.2246, 0.6659], ["N", 0.6302, 0.3116, 0.5123], ["O", 0.7979, 0.8636, 0.7087], ["N", 0.285, 0.7647, 0.6814], ["Hf", 0.5909, 0.0639, 0.7701], ["N", 0.1356, 0.1438, 0.9682], ["Hf", 0.1443, 0.9019, 0.6456], ["O", 0.8324, 0.0662, 0.6649], ["N", 0.5176, 0.9852, 0.623], ["O", 0.0162, 0.7251, 0.9601]]}, "structure_after_r2scan": {"lattice_angstrom": [[11.106, 0.0, 0.0], [0.0, 11.106, 0.0], [0.0, 0.0, 30.467]], "sites_fractional": [["Si", 0.9773, 0.9764, 0.4618], ["Ge", 0.2713, 0.27, 0.4515], ["Si", 0.9717, 0.4692, 0.4644], ["Ge", 0.2922, 0.7992, 0.4622], ["Si", 0.4905, 0.9399, 0.4641], ["Ge", 0.726, 0.2973, 0.4669], ["Si", 0.4751, 0.4853, 0.4449], ["Ge", 0.7699, 0.765, 0.4567], ["Si", 0.1064, 0.369, 0.412], ["Ge", 0.3902, 0.1085, 0.4151], ["Si", 0.1235, 0.8771, 0.4139], ["Ge", 0.3588, 0.6355, 0.4099], ["Si", 0.6189, 0.3783, 0.4037], ["Ge", 0.8674, 0.132, 0.4199], ["Si", 0.6176, 0.8605, 0.4098], ["Ge", 0.8906, 0.6213, 0.4139], ["Si", 0.9937, 0.2433, 0.3663], ["Ge", 0.2479, 0.0014, 0.3667], ["Si", 0.008, 0.7502, 0.3668], ["Ge", 0.2356, 0.4976, 0.3667], ["Si", 0.5006, 0.2405, 0.3653], ["Ge", 0.7441, 0.0016, 0.3691], ["Si", 0.4969, 0.7432, 0.3638], ["Ge", 0.7533, 0.5054, 0.365], ["Si", 0.1223, 0.125, 0.319], ["Ge", 0.3778, 0.375, 0.319], ["Si", 0.1223, 0.625, 0.319], ["Ge", 0.3778, 0.875, 0.319], ["Si", 0.6223, 0.125, 0.319], ["Ge", 0.8778, 0.375, 0.319], ["Si", 0.6223, 0.625, 0.319], ["Ge", 0.8778, 0.875, 0.319], ["Si", 0.0027, 0.0, 0.2734], ["Ge", 0.2472, 0.25, 0.2734], ["Si", 0.0027, 0.5, 0.2734], ["Ge", 0.2472, 0.75, 0.2734], ["Si", 0.5027, 0.0, 0.2734], ["Ge", 0.7472, 0.25, 0.2734], ["Si", 0.5027, 0.5, 0.2734], ["Ge", 0.7472, 0.75, 0.2734], ["Si", 0.1223, 0.375, 0.2278], ["Ge", 0.3778, 0.125, 0.2278], ["Si", 0.1223, 0.875, 0.2278], ["Ge", 0.3778, 0.625, 0.2278], ["Si", 0.6223, 0.375, 0.2278], ["Ge", 0.8778, 0.125, 0.2278], ["Si", 0.6223, 0.875, 0.2278], ["Ge", 0.8778, 0.625, 0.2278], ["Si", 0.0027, 0.25, 0.1823], ["Ge", 0.2472, 0.0, 0.1823], ["Si", 0.0027, 0.75, 0.1823], ["Ge", 0.2472, 0.5, 0.1823], ["Si", 0.5027, 0.25, 0.1823], ["Ge", 0.7472, 0.0, 0.1823], ["Si", 0.5027, 0.75, 0.1823], ["Ge", 0.7472, 0.5, 0.1823], ["Si", 0.1223, 0.125, 0.1367], ["Ge", 0.3778, 0.375, 0.1367], ["Si", 0.1223, 0.625, 0.1367], ["Ge", 0.3778, 0.875, 0.1367], ["Si", 0.6223, 0.125, 0.1367], ["Ge", 0.8778, 0.375, 0.1367], ["Si", 0.6223, 0.625, 0.1367], ["Ge", 0.8778, 0.875, 0.1367], ["Si", 0.0019, 0.0065, 0.0906], ["Ge", 0.2524, 0.2499, 0.0872], ["Si", 0.0058, 0.5015, 0.0914], ["Ge", 0.2472, 0.7463, 0.0872], ["Si", 0.4979, 0.0053, 0.09], ["Ge", 0.7547, 0.245, 0.0907], ["Si", 0.5018, 0.4955, 0.0912], ["Ge", 0.7427, 0.7538, 0.0928], ["Si", 0.1147, 0.3737, 0.043], ["Ge", 0.3934, 0.1349, 0.0367], ["Si", 0.1227, 0.8881, 0.0435], ["Ge", 0.3855, 0.6157, 0.0412], ["Si", 0.6226, 0.3655, 0.0472], ["Ge", 0.8796, 0.1239, 0.0403], ["Si", 0.6069, 0.8688, 0.0479], ["Ge", 0.8894, 0.6399, 0.0499], ["Si", 0.0228, 0.2375, 0.9943], ["Ge", 0.2341, 0.0282, 0.9939], ["Si", 0.9587, 0.8105, 0.0041], ["Ge", 0.2548, 0.4771, 0.9914], ["Si", 0.5613, 0.2315, 0.9892], ["Ge", 0.734, 0.9906, 0.0021], ["Si", 0.5319, 0.7117, 0.9953], ["Ge", 0.7419, 0.5144, 0.011], ["O", 0.2451, 0.1893, 0.7822], ["N", 0.5439, 0.3143, 0.9416], ["O", 0.5406, 0.4438, 0.6809], ["O", 0.9392, 0.6187, 0.8047], ["O", 0.4587, 0.7683, 0.5741], ["N", 0.2498, 0.2307, 0.5084], ["O", 0.3032, 0.5155, 0.7116], ["Hf", 0.4011, 0.3221, 0.5346], ["N", 0.4513, 0.8133, 0.8635], ["Hf", 0.428, 0.3756, 0.7274], ["O", 0.631, 0.6727, 0.8112], ["Hf", 0.3341, 0.96, 0.8643], ["Hf", 0.7921, 0.8862, 0.5447], ["O", 0.6567, 0.9914, 0.8846], ["O", 0.819, 0.3541, 0.6862], ["N", 0.575, 0.9745, 0.7168], ["Hf", 0.0835, 0.2375, 0.8162], ["N", 0.3903, 0.3767, 0.4661], ["O", 0.6785, 0.6736, 0.9964], ["Hf", 0.4149, 0.9151, 0.6854], ["N", 0.8575, 0.8927, 0.4786], ["Hf", 0.3143, 0.6377, 0.5808], ["Hf", 0.4513, 0.9542, 0.564], ["O", 0.7207, 0.4692, 0.8606], ["O", 0.3997, 0.407, 0.799], ["O", 0.2027, 0.8983, 0.8161], ["Hf", 0.1991, 0.1264, 0.7196], ["N", 0.4055, 0.1468, 0.8837], ["Hf", 0.3979, 0.2251, 0.819], ["Hf", 0.6804, 0.9515, 0.6609], ["N", 0.0035, 0.7422, 0.6695], ["O", 0.7442, 0.6021, 0.6439], ["O", 0.9349, 0.5787, 0.9061], ["N", 0.0601, 0.2799, 0.5868], ["O", 0.3026, 0.9753, 0.7367], ["O", 0.7856, 0.0548, 0.5746], ["Hf", 0.9, 0.0431, 0.7332], ["Hf", 0.24, 0.1812, 0.915], ["Hf", 0.7963, 0.2403, 0.8237], ["Hf", 0.1811, 0.349, 0.6404], ["Hf", 0.0871, 0.6963, 0.9052], ["O", 0.2838, 0.6469, 0.8013], ["O", 0.2374, 0.7988, 0.9006], ["N", 0.8394, 0.4137, 0.4896], ["O", 0.4791, 0.1474, 0.5622], ["Hf", 0.5925, 0.6863, 0.615], ["N", 0.8134, 0.3062, 0.5912], ["Hf", 0.9665, 0.3441, 0.7223], ["Hf", 0.9365, 0.1595, 0.6193], ["O", 0.2723, 0.3592, 0.9456], ["Hf", 0.1115, 0.5657, 0.7966], ["N", 0.7526, 0.4953, 0.951], ["N", 0.5699, 0.7665, 0.6781], ["O", 0.3638, 0.4932, 0.5497], ["N", 0.5892, 0.2616, 0.6264], ["O", 0.7792, 0.6582, 0.7453], ["Hf", 0.1107, 0.8703, 0.5496], ["Hf", 0.6985, 0.4086, 0.6434], ["Hf", 0.6676, 0.203, 0.5696], ["O", 0.818, 0.3828, 0.7785], ["N", 0.0188, 0.181, 0.753], ["O", 0.5244, 0.5416, 0.7508], ["O", 0.6318, 0.5275, 0.5799], ["Hf", 0.4433, 0.6295, 0.6971], ["N", 0.5664, 0.9491, 0.5117], ["Hf", 0.9519, 0.4027, 0.5583], ["N", 0.8378, 0.8704, 0.9775], ["Hf", 0.8735, 0.3998, 0.9073], ["N", 0.3005, 0.2631, 0.5954], ["O", 0.7356, 0.704, 0.5127], ["O", 0.7637, 0.1244, 0.7688], ["Hf", 0.1571, 0.6244, 0.6817], ["O", 0.7642, 0.249, 0.8908], ["Hf", 0.4292, 0.1786, 0.6328], ["O", 0.9556, 0.3381, 0.8505], ["O", 0.4889, 0.2191, 0.7554], ["Hf", 0.6824, 0.5164, 0.5195], ["Hf", 0.8154, 0.6841, 0.9437], ["Hf", 0.2755, 0.4615, 0.8899], ["O", 0.0638, 0.9887, 0.703], ["O", 0.5536, 0.5619, 0.4805], ["N", 0.642, 0.1087, 0.9706], ["O", 0.2067, 0.5318, 0.6232], ["O", 0.234, 0.585, 0.9418], ["O", 0.9372, 0.1125, 0.8314], ["Hf", 0.1843, 0.1519, 0.5612], ["Hf", 0.454, 0.5947, 0.8088], ["O", 0.0841, 0.4002, 0.7774], ["Hf", 0.2649, 0.8013, 0.7613], ["O", 0.5047, 0.5934, 0.9566], ["O", 0.1888, 0.7818, 0.6022], ["O", 0.1438, 0.5604, 0.8626], ["O", 0.7231, 0.8224, 0.6068], ["Hf", 0.602, 0.154, 0.9013], ["N", 0.9418, 0.8078, 0.5668], ["N", 0.4344, 0.5427, 0.8767], ["O", 0.7055, 0.7219, 0.8981], ["O", 0.9552, 0.9035, 0.7768], ["O", 0.9463, 0.5446, 0.594], ["O", 0.2894, 0.0102, 0.9366], ["O", 0.2298, 0.7534, 0.516], ["N", 0.1108, 0.6927, 0.7472], ["O", 0.4495, 0.7584, 0.7576], ["O", 0.4713, 0.8099, 0.9616], ["Hf", 0.6394, 0.7854, 0.746], ["O", 0.2773, 0.0227, 0.6568], ["O", 0.9934, 0.8246, 0.8745], ["O", 0.2296, 0.3069, 0.859], ["N", 0.3094, 0.2613, 0.6863], ["O", 0.0503, 0.4895, 0.508], ["O", 0.6616, 0.9046, 0.7959], ["O", 0.6074, 0.2045, 0.8305], ["O", 0.4323, 0.6072, 0.6307], ["Hf", 0.0351, 0.9548, 0.8355], ["O", 0.2759, 0.985, 0.5553], ["Hf", 0.5888, 0.4738, 0.9159], ["Hf", 0.629, 0.837, 0.857], ["Hf", 0.89, 0.6954, 0.6188], ["Hf", 0.3924, 0.7117, 0.9153], ["O", 0.9662, 0.3181, 0.954], ["N", 0.0611, 0.0213, 0.6014], ["Hf", 0.9344, 0.7531, 0.7362], ["Hf", 0.7766, 0.5471, 0.8028], ["O", 0.1519, 0.086, 0.8642], ["O", 0.0693, 0.4608, 0.689], ["O", 0.0588, 0.0076, 0.5054], ["O", 0.4329, 0.0325, 0.8116], ["O", 0.0519, 0.2309, 0.6709], ["N", 0.6222, 0.3208, 0.5165], ["O", 0.797, 0.8732, 0.7129], ["N", 0.2931, 0.7636, 0.6894], ["Hf", 0.5856, 0.0689, 0.7742], ["N", 0.133, 0.1486, 0.9732], ["Hf", 0.1314, 0.91, 0.6487], ["O", 0.8281, 0.0732, 0.6697], ["N", 0.5118, 0.992, 0.6297], ["O", 0.0106, 0.7266, 0.9633]]}, "definitions": "The barrier for holes is the channel's valence edge less the insulator's, and that for electrons is the insulator's conduction edge less the channel's. By our own rule, the glass's valence edge passes over one filled level for every 20 anions, which in oxides usually puts it 0.2 to 0.7 eV under the highest, and with nitrogen can put it further. Its conduction edge passes over up to as many empty levels that are spread over fewer than ten atoms.", "run_times": ["r²SCAN and HSE06 on the channel's crystal in our DFT code (8 atoms): 40 s on 16 vCPUs (AMD EPYC).", "melt, quench and vibrations of the glass with PET-MAD, 6 runs (104 atoms): 945 to 2,884 s each on 4 vCPUs (AMD EPYC, Intel Xeon).", "r²SCAN relaxation of the glass in our DFT code, 6 runs (104 atoms): 218 to 362 s each on 16 vCPUs (AMD EPYC, Intel Xeon).", "levels of the glass in our DFT code, once with HSE06 and twice with dielectric-dependent PBE0, 6 runs (104 atoms): 527 to 971 s each on 16 vCPUs (AMD EPYC, Intel Xeon).", "melt and quench of the insulator on the channel with PET-MAD, 10 runs (225 atoms): 524 to 1,427 s each on 16 vCPUs (AMD EPYC, Intel Xeon).", "r²SCAN relaxation of the stack in our DFT code, 10 runs (225 atoms): 191 to 977 s each on 16 vCPUs (AMD EPYC, Intel Xeon)."]}